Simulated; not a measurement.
{"formula": "EuGaN", "space_group": "P4/nmm", "property": "magnetic ground state among collinear orders", "method": {"name": "r²SCAN", "program": "dft", "known_error": "On compounds whose moments are Eu's in our tests, it told rightly whether a magnet has a net moment or is an antiferromagnet in 40 of 65, gave a net moment to 25 of the 51 antiferromagnets, and gave moments to all 6 that have no magnetic order. Its competing phases and elements may have used any of our builds. Put on one zero, their energies agreed within 0.13 meV per atom in nine of ten, but about one magnetic run in fifty ended in another state."}, "notes": ["The moments are spins alone, and a site's is that within a sphere whose radius is about 0.4 of its atom's shortest bond.", "r²SCAN puts Eu's filled 4f levels too high, which narrows the gap of a compound of divalent Eu or closes it, and its volume can be 5% too small. It also binds trivalent Eu too weakly, by about 0.6 eV for each Eu atom beyond its usual error, in our test against measurement.", "r²SCAN can choose the wrong magnetic order in a metal."], "caution": "Some of these results are doubtful; see the notes after them.", "structure": {"origin_choice": 2, "cell": {"a": 3.69, "c": 7.445}, "sites": [["Eu", "2c", 0.25, 0.25, 0.1602], ["Ga", "2c", 0.25, 0.25, 0.5739], ["N", "2c", 0.25, 0.25, 0.8308]], "relaxed_in": "r²SCAN", "starting_structure": "a calculated one, made by putting other elements into a structure from the Materials Project or the Crystallography Open Database and relaxing it with the learned potential PET-OMat"}, "values": {"magnetic_order": "antiferromagnetic", "kind_of_order_is_decided_in_this_method": false, "net_moment_μB_per_formula_unit": 0.0, "site_moments_μB": {"Eu": [6.45, -6.45], "N": [0.14, -0.14]}, "list_of_orders": [{"order": "the ground state's order (spins opposed in none of the Eu–Eu pairs at 3.53 Å, none at 5.21 Å, all at 5.70 Å and all at 7.45 Å)", "energy_meV_per_magnetic_atom": -2.6}, {"order": "parallel spins", "energy_meV_per_magnetic_atom": 0}, {"order": "spins opposed in 1/4 of the Eu–Eu pairs at 3.53 Å, half at 5.21 Å, 3/4 at 5.70 Å and all at 7.45 Å", "energy_meV_per_magnetic_atom": 8.1}, {"order": "spins opposed in half of the Eu–Eu pairs at 3.53 Å, all at 5.21 Å, half at 5.70 Å and none at 7.45 Å", "energy_meV_per_magnetic_atom": 28}]}, "ground_state": {"method": "r²SCAN", "program": "dft", "energy_above_hull_meV_per_atom": 0}, "notes_on_the_results": {"notes": ["By their coarse meshes of k-points, the list's energies can be several meV off.", "The magnetic order is undecided, since the lowest states are too close to rank with confidence. One of them has a net moment of 6.6 μB per formula unit, and the values are for another. Spins are parallel out to 5.22 Å, and opposed in all of the Eu–Eu pairs at 5.69 Å and in none at 6.30 Å. The spins form (001) layers 2.4 to 5.1 Å apart, two up and two down. The pairs that N bridges at over 140° are Eu–N–Eu at 5.22 Å (177°), all parallel.", "This is the lowest state found from nine collinear starts. The list's distances and energies, per Eu, are from rougher runs with fewer k-points, on the structure relaxed from parallel spins. With the two compared states relaxed and with the full k-points, this state lies 3.7 meV per Eu below parallel spins. The list leaves out further states, from +28 up."]}}